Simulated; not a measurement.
{"formula": "MgCdSe2", "space_group": "R3m", "property": "point defect", "of": {"defect": "interstitial Cd"}, "method": {"name": "HSE06 supercell at one k-point, with the atoms held where r²SCAN+rVV10 left them after a search in PBEsol, and corrected for its size", "program": "VASP 6.6.1, with our DFT code for the band gap and the permittivities, and pydefect 0.10.1 for the correction"}, "notes": ["Charges from +2 to 0 were calculated, in a supercell of 48 atoms whose images lie 11.3 Å apart. There, at one mean-value k-point, away from Γ, VASP relaxed seven defect structures with PBEsol, and then, with r²SCAN+rVV10, the best at each charge that the defect held. A relaxation stops, often at its first step in the second functional, once it is predicted to gain under 4 meV more in the first or 8 meV in the second, and that gain is counted. One that runs out of steps may have up to 50 meV left. The size correction (after Kumagai and Oba) uses a static permittivity of 7.9 to 8.1 by axis.", "Each charge's spin was chosen at a k-point that splits degenerate levels, and in PBEsol unless another came close there, so a higher one may be the true one. Only its likeliest places were calculated, so a lower one may have been missed. Only the nearest neighbours are listed, so longer bonds may be left out.", "The remaining notes are on the crystal's structure and ground state.", "The gap in r²SCAN+rVV10 is typically 20 to 30% too narrow, by our tests."], "caution": "Some of these results are doubtful; see the notes after them.", "structure": {"cell": {"a": 4.256, "c": 20.802}, "sites": [["Mg", "3a", 0, 0, 0], ["Cd", "3a", 0, 0, 0.4979], ["Se", "3a", 0, 0, 0.3709], ["Se", "3a", 0, 0, 0.8768]], "relaxed_in": "r²SCAN+rVV10", "starting_structure": "a calculated one from the Alexandria database"}, "values": {"host_band_gap_eV": 2.31, "stable_charges": [2, 1, 0], "further_charges_may_be_stable": true, "transition_levels": [{"charges": "+2/+1", "above_valence_band_eV": null, "below_conduction_band_eV": null}, {"charges": "+1/0", "above_valence_band_eV": null, "below_conduction_band_eV": null}]}, "ground_state": {"method": "r²SCAN+rVV10", "program": "our DFT code", "energy_above_hull_meV_per_atom": 15, "magnetic_order": "none"}, "notes_on_the_results": {"notes": ["VASP then ran HSE06 on three of the defect's structures and on the perfect cell, with the atoms held. Those are the states that were stable in r²SCAN or might become so, and the hybrid hasn't tested any other charge. The valence-band top is the perfect cell's highest level, moved by r²SCAN's step from its k-point to the true top, and the gap of 2.3 eV is HSE06's by our DFT code.", "A carrier that is widely spread in r²SCAN isn't shown to be localised in the hybrid. In so small a cell its exchange with itself and the size correction then make its level too deep, so that isn't settled.", "As the Fermi level rises through the gap, the defect's charge goes from +2 to +1, then 0. (+2/+1) isn't settled, and came out 2.14 eV above the valence-band top and 0.17 eV below the conduction-band bottom. (+1/0) isn't settled: at a charge of 0, a further electron may well be held like the one before it, but this method can't show by how much. It isn't known whether the defect can turn negative.", "Counting from the valence-band top, the study from r²SCAN+rVV10's energies, in the same gap, has (+2/0) at 2.11 eV.", "At a charge of +2, it has 4 Se at 2.62 to 2.65 Å, 3 Cd at 3.15 Å and 1 Mg at 3.19 Å. At a charge of +1, with one unpaired electron, it has 4 Se at 2.70 Å, 3 Cd at 3.08 to 3.12 Å and 3 Mg at 3.13 to 3.19 Å.", "These further numbers aren't settled. By HSE06's own states, at +2, +1 and 0, (+1/0) lies 0.00 eV inside the conduction band.", "Another form of this crystal is 1 meV per atom lower, so this one may be unstable to a distortion that this supercell can't hold."], "on_the_method": {"known_error": "This sort of defect wasn't checked systematically, but donors' levels deeper than 0.1 eV were 0.3 eV from measured ones on average, and anion vacancies' 0.5 eV."}}, "run_times": {"this_property": ["Our DFT code, r²SCAN single point, 2 runs (4 atoms): 6 s (108 k-points) and 9 s (392 k-points) on 4 vCPUs (AMD EPYC).", "Our DFT code, r²SCAN single point with band energies, 3 runs (4 atoms): from 6 s (108 k-points, bands at 3 k-points) to 9 s (108 k-points, bands at 68 k-points) on 4 vCPUs, summing to 21 s.", "Our DFT code, HSE06 single point (4 atoms, 108 k-points): 11 s on 16 vCPUs (Intel Xeon).", "Our DFT code, r²SCAN DFPT Γ-point phonons, permittivity and Born charges with their ground state (4 atoms, 196 k-points, further k-points of its own for the field's response): 69 s on 4 vCPUs (Intel Xeon).", "pydefect, finite-size charge corrections, 9 runs: 1 to 3 s each on 4 vCPUs, summing to 18 s.", "Its runs, timed or not, include those on the perfect crystal, and the semilocal search for the defect's structures."]}}